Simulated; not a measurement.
{"formula": "Er5(BO3)2F9", "space_group": "C2/c", "property": "band gap under pressure", "method": {"name": "r²SCAN, from cells of slightly less and more volume with the shape and atoms relaxed, at 0 K", "program": "our DFT code", "known_error": "In our tests of r²SCAN on nine mostly stiff crystals without moments, the gap's dE/d ln V was on average 1.0 eV from the measured one and its dE/dP 7 meV per GPa, though a soft crystal's error per GPa can be many times that; none of those tests used our PAW files with 4f in the core."}, "notes": ["With 4f held in the core, the band edges are those of the other electrons, and the real crystal may have a 4f level between them.", "The remaining notes are on the crystal's structure and ground state.", "Er is calculated as trivalent, with its 4f electrons held in the core, so their moment and levels are left out. Its PAW file is pslibrary's, regenerated with an added f projector that was set by agreement with VASP.", "The gap in r²SCAN is usually too narrow, but the 4f levels that are left out, above all Pr's and Tb's, can really lie inside a wide gap, and make the real one narrower still."], "structure": {"cell": {"a": 20.184, "b": 5.994, "c": 8.162, "beta": 100.21}, "sites": [["Er", "4e", 0, 0.1097, 0.25], ["Er", "8f", 0.1098, 0.389, 0.906], ["Er", "8f", 0.1939, 0.1217, 0.3194], ["B", "8f", 0.1114, 0.0964, 0.5626], ["O", "8f", 0.0909, 0.2404, 0.4342], ["O", "8f", 0.0927, 0.1036, 0.7166], ["O", "8f", 0.1594, 0.0603, 0.0391], ["F", "4e", 0, 0.4864, 0.25], ["F", "8f", 0.0314, 0.182, 0.9859], ["F", "8f", 0.1321, 0.4267, 0.1852], ["F", "8f", 0.2108, 0.4251, 0.4812], ["F", "8f", 0.2251, 0.2213, 0.7869]], "relaxed_in": "r²SCAN", "starting_structure": "a calculated one from the Materials Project"}, "values": {"gap_slope_with_pressure_meV_per_GPa": 65.0, "gap_slope_with_log_volume_eV": -8.61, "least_direct_gap_slope_with_log_volume_eV": -8.6, "hydrostatic_bulk_modulus_GPa": 133}, "ground_state": {"method": "r²SCAN", "program": "our DFT code", "energy_above_hull_meV_per_atom": 15, "band_gap_eV": 6.88, "magnetic_order_without_4f_moments": "none"}, "notes_on_the_results": {"notes": ["With 2% less and more volume (steps of 0.02 in ln V), and the shape and atoms relaxed, the pressure changes by +2.81 and −2.49 GPa, which is a bulk modulus of 133 GPa. Each 1% of volume changes a by 0.57%, b by 0.21% and c by 0.25%, and the angles too.", "The r²SCAN gap changes by +170 meV when squeezed and by −174 meV when stretched, so dE/d ln V is −8.61 eV and dE/dP is 65.0 meV per GPa.", "The gap stays direct, so the least direct gap has nearly the same slope."]}, "run_times": {"this_property": ["Our DFT code, r²SCAN relaxation in a fixed cell, 7 runs (44 atoms, 100 k-points): from 23 s (2 steps) to 2.4 min (6 steps) on 16 vCPUs, summing to 11 min.", "Our DFT code, r²SCAN single point with band energies, 3 runs (44 atoms, 25 k-points, bands at 30 k-points): 22 to 27 s each on 16 vCPUs (Intel Xeon), summing to 71 s.", "Together these used 3.1 vCPU-hours."]}}